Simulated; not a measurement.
{"formula": "KPt5", "space_group": "P6/mmm", "property": "relaxed structure and formation energy", "method": {"name": "r²SCAN", "program": "our DFT code", "known_error": "On alloys and other crystals with few anions or none in our tests, it missed measured formation enthalpies by 0.05 eV per atom and volumes by 1.5% on average. Its competing phases and elements may have used any of our builds. Put on one zero, their energies agreed within 0.13 meV per atom in nine of ten, but about one magnetic run in fifty ended in another state."}, "notes": ["A learned potential took the relaxation's first steps, and DFT finished it. No distortion of lower symmetry was looked for, except any that an order of spins or orbitals brings, so the crystal may be unstable against one.", "The values with spin–orbit coupling rest on a further run, with no atom moved. All the others leave it out. In our tests on six compounds, our DFT code and VASP differed by 0.01 eV per atom on average in the coupling's effect on the formation energy.", "The hull is built from a list of measured and predicted phases of these elements, in the same method. Most of those were relaxed by a learned potential and then loosely by DFT, which in a few left the potential's cell as it was.", "In our tests the cohesive energies of 22 transition metals missed by 0.4 eV per atom on average, and a compound carries its elements' errors in proportion.", "The states at the Fermi level are averaged over about 0.1 eV.", "A label such as Pt1 counts that element's sites, in the structure's order.", "The formation energy is relative to bcc K and fcc Pt.", "Our list of phases has no other structure of this formula, so none was compared."], "structure": {"cell": {"a": 5.471, "c": 4.305}, "sites": [["K", "1a", 0, 0, 0], ["Pt", "2c", "1/3", "2/3", 0], ["Pt", "3g", 0.5, 0, 0.5]], "relaxed_in": "r²SCAN", "before_relaxation": {"source": "a calculated one from the Open Quantum Materials Database", "space_group": "P6/mmm", "cell": {"a": 5.515, "c": 4.361}, "sites": [["K", "1a", 0, 0, 0], ["Pt", "2c", "1/3", "2/3", 0], ["Pt", "3g", 0.5, 0, 0.5]]}}, "values": {"formation_energy_eV_per_atom": -0.128, "energy_above_hull_meV_per_atom": 32, "cohesive_energy_eV_per_atom": 5.0, "band_gap_eV": 0.0, "states_at_fermi_level_per_eV_per_atom": 0.79, "unenhanced_sommerfeld_coefficient_mJ_per_K2_per_mol_of_atoms": 1.87, "density_g_per_cm3": 15.09, "volume_Å3_per_atom": 18.6, "magnetic_order": "none", "formation_energy_with_spin_orbit_eV_per_atom": -0.105, "band_gap_with_spin_orbit_eV": 0.0, "states_at_fermi_level_with_spin_orbit_per_eV_per_atom": 0.85, "dimensions_of_bonding": 3, "is_polar": false, "nearest_neighbours_Å": {"Pt–Pt": 2.67, "K–Pt": 3.16}, "neighbours": {"K": "18 Pt (6 at 3.16 and 12 at 3.48 Å)", "Pt1": "9 Pt (6 at 2.67 and 3 at 3.16 Å) and 3 K at 3.16 Å", "Pt2": "8 Pt (4 at 2.67 and 4 at 2.74 Å) and 4 K at 3.48 Å [icosahedron]"}, "lowest_mixture_of_other_formulas": [{"formula": "KPt2", "space_group": "P-1", "share_of_atoms": 0.5, "formation_energy_eV_per_atom": -0.321, "structure_is_from": "our own calculations"}, {"formula": "Pt", "share_of_atoms": 0.5}], "energy_above_that_mixture_meV_per_atom": 32}, "notes_on_the_results": {"notes": ["The relaxed crystal is itself among the listed phases, one from OQMD.", "No lower state came from starting with parallel spins."]}, "run_times": {"relaxation_and_ground_state": ["The learned potential PET-MAD, first guess at the structure, which DFT may not use (6 atoms): 12 s on 4 vCPUs (AMD EPYC).", "Our DFT code, r²SCAN single point, 5 runs (6 atoms): from 5 s (150 k-points, spin-polarised) to 11 s (972 k-points) on 4 vCPUs, summing to 38 s.", "Our DFT code, r²SCAN relaxation, 2 runs (6 atoms): 12 s (441 k-points, 5 steps) and 18 s (972 k-points, 4 steps) on 4 vCPUs.", "Our DFT code, r²SCAN single point with band energies (6 atoms, 441 k-points, bands at 166 k-points): 7 s on 4 vCPUs (Intel Xeon 6975P-C).", "Our DFT code, r²SCAN single point with density of states (6 atoms, 189 k-points, 1,512-point k-mesh for the density of states): 7 s on 4 vCPUs (Intel Xeon 6975P-C).", "Our DFT code, r²SCAN+SOC single point with density of states (6 atoms, 189 k-points, 1,512-point k-mesh for the density of states): 33 s on 4 vCPUs (Intel Xeon 6975P-C).", "Together these used 8.5 vCPU-minutes."]}}